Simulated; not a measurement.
{"formula": "FrSr2AtO6", "space_group": "R3", "property": "spin–orbit splittings at the band edges", "method": {"name": "r²SCAN with spin–orbit coupling", "program": "dft", "known_error": "In our tests on 11 semiconductors with no atom heavier than tellurium, r²SCAN's split-off energies were typically 5% under the measured ones (in Carrier and Wei, arXiv:cond-mat/0403409), while its gaps are usually too narrow, and its spin splittings have had only one test against measurement (Sakano et al., arXiv:1205.3005)."}, "notes": ["The bands, and so the gap, were made self-consistent with spin–orbit coupling, with no atom moved.", "Coordinates of k are in the reciprocal axes of the conventional cell.", "The remaining notes are on the crystal's structure and ground state.", "Nearly all the compounds of At and Fr from which the hull is built are copies of like elements' compounds, so a missing competing phase is likelier than usual.", "Spin–orbit coupling, left out unless a result names it, is strong in At. In our r²SCAN tests it raised four astatides' formation energies by 0.2 eV per At atom, lowered KAtF₄'s by as much, and narrowed the astatides' gaps by up to 0.9 eV.", "The gap in r²SCAN is typically 20 to 30% too narrow, by our tests."], "values": {"r²SCAN_gap_without_the_coupling_eV": 1.72, "r²SCAN_gap_with_the_coupling_eV": 1.73, "valence_top_at": "near k = (0.21, −0.07, 1.13)", "conduction_bottom_at": "near k = (0, 0.01, 0.01)", "valence_spin_splitting_meV": 46, "conduction_spin_splitting_meV": 3, "conduction_spin_splitting_coefficient_α_eV_Å": 0.12}, "structure": {"cell": {"a": 6.247, "c": 17.013}, "sites": [["Fr", "3a", 0, 0, 0], ["Sr", "3a", 0, 0, 0.216], ["Sr", "3a", 0, 0, 0.7417], ["At", "3a", 0, 0, 0.5431], ["O", "9b", 0.032, 0.287, 0.4803], ["O", "9b", 0.1322, 0.7452, 0.284]], "relaxed_in": "r²SCAN", "starting_structure": "a guess, made by putting other elements into another crystal's structure, with its cell estimated from like compounds, by learned potentials and a fit to DFT's volumes"}, "ground_state": {"method": "r²SCAN", "program": "dft", "energy_above_hull_meV_per_atom": 57, "magnetic_order": "none"}, "notes_on_the_results": {"notes": ["Without the coupling, the valence edge at the zone-boundary point k = (0, 0, 1.5) has three levels within 96 meV. With it, the second pair of levels there lies 36 meV lower than the first, and the third 147 meV lower. The closest fit to one threefold level has a split-off energy of 112 meV. That doesn't count as a value, since the fit misses one of the levels by 21 meV.", "Without the coupling, the conduction edge isn't a threefold level that lies clear of the other bands, so it gets no split-off energy.", "Spins at the valence edge: the band's two branches lie 46 meV apart. The edge is a valley away from the k-points at which time reversal makes them meet, so it has no linear coefficient. Of such points the band comes nearest to the edge at the zone-boundary point k = (0, 0, 1.5), 15 meV lower, near which its branches part by 2αk, with α of 0.12 eV Å across [0 0 1] and next to nothing along it.", "Spins at the conduction edge: the band's two branches lie 2.9 meV apart. The edge lies 0.012 Å⁻¹ from Γ, where time reversal makes them meet, and under 1 meV lower than the band there. Near Γ they part by 2αk, with a linear coefficient α of 0.12 eV Å across [0 0 1] and next to nothing along it. The spins circle round the point at right angles to k, in Rashba's pattern. Their component along any one axis makes up at most 50% of their squared length, with each direction of k weighted by its splitting squared. Rashba's pattern makes up 90% of the spins' squared length, with the same weights."]}, "run_times": {"this_property": ["r²SCAN+SOC single point with band energies (10 atoms, 4×4×4 k-mesh, with a search for the band edges over many further k-points): 3.6 min on 16 vCPUs (Intel Xeon)."]}}